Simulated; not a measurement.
{"formula": "La2ScSi2", "space_group": "P4/mbm", "property": "relaxed structure and formation energy", "method": {"name": "r²SCAN", "program": "dft", "known_error": "On alloys and other crystals with few anions or none in our tests, it missed measured formation enthalpies by 0.05 eV per atom and volumes by 1.5% on average. Its competing phases and elements may have used any of our builds. Put on one zero, their energies agreed within 0.13 meV per atom in nine of ten, but about one magnetic run in fifty ended in another state."}, "notes": ["A learned potential took the relaxation's first steps, and DFT finished it. No distortion of lower symmetry was looked for, except any that an order of spins or orbitals brings, so the crystal may be unstable against one.", "The hull is built from a list of measured and predicted phases of these elements, in the same method. Most of those were relaxed by a learned potential and then loosely by DFT, which in a few left the potential's cell as it was.", "In our tests the cohesive energies of 22 transition metals missed by 0.4 eV per atom on average, and a compound carries its elements' errors in proportion.", "The states at the Fermi level are averaged over about 0.1 eV.", "The formation energy is relative to double hcp La, hcp Sc (ferromagnetic in r²SCAN, unlike the real metal; the moments lower that metal by about 40 meV per Sc atom) and diamond Si.", "Our list of phases has no other structure of this formula, so none was compared.", "The relaxed crystal is itself among the listed phases, one from the Materials Project."], "caution": "Some of these results are doubtful; see the notes after them.", "values": {"formation_energy_eV_per_atom": -0.747, "energy_above_hull_meV_per_atom": 15, "cohesive_energy_eV_per_atom": 4.99, "band_gap_eV": 0.0, "states_at_fermi_level_per_eV_per_atom": 0.59, "unenhanced_sommerfeld_coefficient_mJ_per_K2_per_mol_of_atoms": 1.4, "density_g_per_cm3": 4.92, "volume_Å3_per_atom": 25.59, "magnetic_order": "ferromagnetic", "kind_of_order_is_decided_in_this_method": false, "net_moment_μB_per_formula_unit": 0.45, "dimensions_of_bonding": 3, "is_polar": false, "nearest_neighbours_Å": {"Si–Si": 2.47, "Sc–Si": 3.0, "La–Si": 3.15}, "neighbours": {"La": "6 Si (2 at 3.15 and 4 at 3.20 Å), 4 Sc at 3.58 Å and 5 La (1 at 3.76 and 4 at 3.90 Å)", "Sc": "4 Si at 3.00 Å and 8 La at 3.58 Å", "Si": "1 Si at 2.47 Å, 2 Sc at 3.00 Å and 6 La (2 at 3.15 and 4 at 3.20 Å)"}, "lowest_mixture_of_other_formulas": [{"formula": "La4Si3", "space_group": "I-43d", "share_of_atoms": 0.6, "formation_energy_eV_per_atom": -0.762, "structure_is_by_analogy": true}, {"formula": "Sc5Si3", "space_group": "P6_3/mcm", "share_of_atoms": 0.229, "formation_energy_eV_per_atom": -0.81, "structure_is_from": "the Materials Project"}, {"formula": "LaScSi", "space_group": "I4/mmm", "share_of_atoms": 0.171, "formation_energy_eV_per_atom": -0.699, "structure_is_from": "the Materials Project"}], "energy_above_that_mixture_meV_per_atom": 15}, "structure": {"cell": {"a": 7.491, "c": 4.561}, "sites": [["La", "4g", 0.1776, 0.6776, 0], ["Sc", "2b", 0, 0, 0.5], ["Si", "4h", 0.3833, 0.8833, 0.5]], "relaxed_in": "r²SCAN", "before_relaxation": {"source": "a calculated one from the Materials Project", "space_group": "P4/mbm", "cell": {"a": 7.477, "c": 4.571}, "sites": [["La", "4g", 0.1782, 0.6782, 0], ["Sc", "2b", 0, 0, 0.5], ["Si", "4h", 0.383, 0.883, 0.5]]}}, "notes_on_the_results": {"notes": ["The magnetic order is undecided, since the lowest states are too close to rank with confidence. DFT often gives a metal weak moments that the real one lacks, so this one's may not be real."]}, "run_times": {"relaxation_and_ground_state": ["The learned potential PET-MAD, first guess at the structure, which DFT may not use (10 atoms): 12 s on 4 vCPUs (AMD EPYC).", "r²SCAN single point, 6 runs (10 atoms): from 11 s (180 k-points, light settings) to 25 s (180 k-points, spin-polarised, light settings) on 4 vCPUs (AMD EPYC), summing to 1.8 min.", "r²SCAN single point, 7 runs (spin-polarised): from 7 s (10 atoms, 350 k-points) to 25 s (20 atoms, 96 k-points, light settings) on 16 vCPUs (AMD EPYC), summing to 1.8 min.", "r²SCAN relaxation, 2 runs (10 atoms, 4 steps): 9 s (350 k-points) and 16 s (144 k-points, spin-polarised) on 16 vCPUs (AMD EPYC).", "r²SCAN single point with band energies (10 atoms, 350 k-points, bands at 108 k-points, spin-polarised): 20 s on 16 vCPUs (AMD EPYC).", "Together these used 49 vCPU-minutes."]}}